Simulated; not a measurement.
{"material": "amorphous SiO₂/largely crystalline HfO₂ with an oxide layer of 50% P and 50% Y", "family": "dipole layers between amorphous silica and largely crystalline hafnia", "design": {"dopant": "P", "codopant": "Y", "share": 50}, "added_cations_1e14_per_cm2": {"P": 3.63, "Y": 3.63}, "method": "Learned potentials made this structure. NEP89 quenched the two films, and PET-MAD relaxed them, and then, with every mass set to 25 u, melted the middle of the stack at 5000 K, held it at 3200 K for 4.5 ps, cooled it to 1400 K in 9 ps and then to 100 K, and relaxed it. r²SCAN at 500 eV (PAW, Γ point, dipole correction) then relaxed it for up to 12 steps, towards 0.12 eV/Å. Atoms tagged 0 stayed where the potentials put them, and those tagged 2 moved as one body. A threshold shift is the vacuum step of a blank, which is the same stack with a layer of HfO₂, less this stack's. In trials with P alone, no chain of bonds joined the silica to the hafnia in 3 of 16 cells. The shift of such a cell is that of two separate faces with the oxide between them, and not of a bonded gate stack.", "check_against_measurements": "This method missed its check: for six elements, differences between mean shifts were 0.32 V off, where 0.25 was allowed and predicting no change gives 0.44. That supports a large change's direction, and not its size. The other quantities are unchecked. No measured shift was compared for P. Measured with Y alone, in other stacks: −0.14 V for 0.1 nm of its oxide, and −0.22 V for 0.7 nm (Zheng et al., IEEE Transactions on Electron Devices, 2022).", "limits": "There is no silicon channel, gate metal or fixed charge, and the layer was put at the interface by hand. The potentials have no explicit long-range electrostatics. PET-MAD's energies favour large dipoles more than r²SCAN's do, so it probably exaggerates differences between layers. The slab's free faces can set its gap.", "note": "This is one small glass. Its step scatters by about 0.8 V from glass to glass, so only the mean of many is a prediction. A state's shares are as the DFT code divides it among the atoms, and another division would give other shares.", "caution": "Some of these results are doubtful; see the notes after them.", "zero_of_the_shifts": "The blank only adds HfO₂ to HfO₂, which should shift nothing, yet its vacuum step lies 0.26 ± 0.05 V from that of the stack with no layer, for an unknown cause. So the zero of these shifts is unsure by about that much, and those from the blank were mostly more negative than the measured ones.", "threshold_shift_of_all_cells_V": {"mean": -0.352, "standard_error": 0.103, "cells": 126, "mean_from_the_stack_with_no_layer": -0.091}, "r2SCAN": {"vacuum_step_hafnia_less_silica_eV": -1.858, "slab_gap_eV": 4.034, "highest_filled_state_shares": {"O": 0.96, "Si": 0.02, "Hf": 0.0, "P": 0.0, "Y": 0.01}, "lowest_empty_state_shares": {"O": 0.39, "Si": 0.0, "Hf": 0.61, "P": 0.0, "Y": 0.0}, "threshold_shift_V": 0.156, "largest_force_left_eV_per_angstrom": 0.112, "dopants": {"P": {"effective_coordination_number": 3.94, "oxygen_bond_angstrom": 1.538, "share_of_its_oxygens_on_Si": 0.25, "share_of_its_oxygens_on_Hf": 0.5}, "Y": {"effective_coordination_number": 5.39, "oxygen_bond_angstrom": 2.283, "share_of_its_oxygens_on_Si": 0.21, "share_of_its_oxygens_on_Hf": 0.68}}, "Si_O_Si_bridges": 44, "oxygens_on_one_Si": 8, "O_O_bonds": 0}, "structure_from_the_learned_potentials": {"cell_angstrom": [10.5, 10.5, 30.0], "elements": "O O O O O Si Si Si Si O Si Si O O O O O O O O Si Si O O Si Si O O O O Si O O Si Si O O Si O O Si Si Si Si O Si O O O O O O Si Si O O O Si O O O O O Si O O O O O Si O O Hf O Hf Hf Hf Hf O O O O O O O O O O O Hf O O O O O O O O O O O O O O Hf Hf Hf O O O O O Hf Hf Hf O O O O O Hf Hf Hf Hf Hf Hf O Hf O Hf Hf O O O O O Hf Hf O O Hf O O O P O Y Y O O O O O O O O P O O P O P O Y O Y O O", "tags": "011010011110010011100101011000111100001111111011100001110000000000111001221111211121211221222121121212211212212121211212122122221122111121222112111111111111111111111111", "positions_angstrom": [[1.5, 6.109, 8.74], [10.215, 1.766, 11.826], [10.111, 9.496, 11.94], [9.453, 1.032, 5.414], [0.456, 6.961, 12.661], [4.208, 8.184, 6.419], [9.647, 2.476, 6.208], [0.898, 5.428, 13.01], [0.291, 8.111, 11.512], [3.984, 9.435, 10.663], [8.186, 4.618, 9.611], [3.072, 6.487, 8.607], [7.533, 4.379, 8.11], [0.154, 4.369, 12.041], [8.498, 3.562, 5.795], [2.8, 2.696, 7.733], [2.643, 1.631, 10.221], [2.54, 5.262, 13.002], [6.345, 7.658, 11.868], [9.347, 2.106, 7.772], [7.524, 4.675, 6.524], [4.013, 4.576, 12.872], [7.769, 8.031, 7.852], [5.258, 5.358, 12.254], [6.704, 9.218, 7.882], [10.468, 6.518, 8.989], [5.408, 9.842, 13.014], [3.265, 4.152, 5.648], [8.193, 6.123, 6.139], [9.105, 8.671, 5.612], [3.737, 1.743, 11.465], [8.637, 3.249, 13.418], [9.138, 0.41, 9.91], [9.472, 3.212, 12.024], [9.963, 10.041, 5.925], [0.976, 9.902, 5.406], [5.645, 8.907, 6.697], [2.952, 1.328, 8.597], [5.227, 1.151, 11.082], [3.806, 3.259, 11.981], [5.321, 8.227, 12.964], [3.305, 8.057, 11.079], [9.35, 0.399, 11.533], [6.727, 6.057, 11.94], [9.644, 5.173, 9.198], [2.338, 2.895, 6.176], [9.944, 1.241, 15.068], [3.618, 6.789, 10.112], [7.218, 5.633, 10.442], [3.351, 7.867, 7.772], [0.69, 3.065, 6.044], [9.98, 10.101, 7.547], [4.397, 5.188, 6.287], [5.092, 10.39, 10.025], [6.107, 9.312, 9.399], [7.743, 5.836, 13.146], [5.934, 4.643, 6.084], [2.359, 10.478, 6.021], [3.961, 5.355, 7.855], [3.424, 9.337, 5.599], [2.252, 0.192, 7.653], [2.692, 1.472, 5.426], [4.458, 0.77, 8.861], [8.807, 7.499, 6.745], [10.143, 7.243, 7.609], [4.354, 6.725, 5.672], [10.062, 7.475, 10.221], [8.047, 0.492, 12.446], [8.519, 3.429, 10.676], [9.003, 0.622, 8.329], [7.481, 0.161, 7.899], [1.771, 8.441, 11.009], [3.902, 5.014, 24.166], [5.052, 3.262, 24.59], [7.841, 8.27, 20.45], [6.92, 3.241, 17.777], [1.156, 5.334, 16.442], [7.693, 1.625, 20.42], [10.302, 3.272, 24.594], [1.465, 10.28, 20.934], [4.022, 8.408, 18.866], [1.621, 3.274, 20.996], [2.61, 3.27, 24.541], [6.633, 5.142, 18.564], [5.373, 5.014, 22.776], [6.574, 1.356, 18.649], [6.576, 8.382, 18.903], [5.372, 8.515, 22.774], [10.299, 10.271, 24.589], [5.373, 10.117, 18.962], [7.857, 10.27, 24.54], [7.899, 8.519, 22.582], [5.373, 1.517, 22.772], [9.373, 8.854, 19.334], [2.608, 10.267, 24.537], [6.81, 10.213, 20.78], [1.676, 1.262, 18.853], [2.652, 1.522, 22.582], [7.755, 3.327, 16.069], [2.65, 8.521, 22.577], [4.544, 4.248, 14.445], [5.05, 10.266, 24.587], [5.047, 6.764, 24.589], [8.333, 3.322, 19.247], [5.359, 6.774, 18.253], [1.238, 10.272, 23.064], [0.098, 10.46, 19.201], [7.901, 5.018, 22.585], [10.298, 6.768, 24.59], [1.452, 8.851, 18.739], [7.856, 6.772, 24.54], [4.035, 10.464, 20.419], [6.491, 3.266, 23.065], [2.712, 1.618, 20.502], [1.241, 3.272, 23.066], [4.057, 0.464, 17.635], [6.584, 6.693, 20.951], [7.902, 1.521, 22.584], [4.158, 5.86, 19.525], [7.86, 3.27, 24.541], [2.543, 4.957, 20.151], [3.9, 8.515, 24.163], [9.15, 8.519, 24.168], [7.632, 4.986, 20.383], [6.487, 6.766, 23.065], [9.154, 5.018, 24.169], [2.606, 6.771, 24.533], [3.906, 1.516, 24.165], [1.672, 6.844, 20.745], [2.86, 2.087, 17.434], [6.489, 10.267, 23.064], [0.122, 8.521, 22.778], [6.61, 3.278, 21.03], [1.924, 7.104, 16.47], [9.012, 6.43, 20.192], [5.208, 8.353, 16.716], [9.154, 1.521, 24.169], [2.669, 8.664, 20.362], [0.124, 1.525, 22.778], [2.651, 5.016, 22.58], [1.236, 6.77, 23.061], [9.839, 5.834, 16.946], [7.08, 9.547, 15.45], [0.122, 5.02, 22.776], [0.261, 1.321, 16.32], [1.429, 5.176, 18.56], [2.95, 9.071, 16.694], [7.787, 1.328, 14.343], [9.492, 0.989, 20.392], [2.867, 3.993, 16.256], [7.269, 7.048, 16.217], [3.766, 10.027, 14.876], [3.486, 2.991, 19.194], [3.397, 0.878, 12.844], [1.632, 0.525, 16.313], [0.812, 2.731, 16.697], [4.504, 0.334, 13.841], [5.68, 7.648, 14.427], [3.809, 7.771, 12.598], [6.432, 8.215, 15.704], [5.01, 3.143, 16.735], [4.356, 4.321, 15.976], [5.438, 1.421, 14.312], [8.556, 5.125, 14.983], [0.359, 5.159, 14.529], [0.045, 6.982, 18.757], [9.903, 0.725, 17.473], [4.77, 5.656, 16.536]]}, "structure_after_r2SCAN": {"cell_angstrom": [10.5, 10.5, 30.0], "elements": "O O O O O Si Si Si Si O Si Si O O O O O O O O Si Si O O Si Si O O O O Si O O Si Si O O Si O O Si Si Si Si O Si O O O O O O Si Si O O O Si O O O O O Si O O O O O Si O O Hf O Hf Hf Hf Hf O O O O O O O O O O O Hf O O O O O O O O O O O O O O Hf Hf Hf O O O O O Hf Hf Hf O O O O O Hf Hf Hf Hf Hf Hf O Hf O Hf Hf O O O O O Hf Hf O O Hf O O O P O Y Y O O O O O O O O P O O P O P O Y O Y O O", "tags": "011010011110010011100101011000111100001111111011100001110000000000111001221111211121211221222121121212211212212121211212122122221122111121222112111111111111111111111111", "positions_angstrom": [[1.5, 6.109, 8.74], [10.133, 1.646, 11.831], [10.007, 9.396, 11.973], [9.453, 1.032, 5.414], [0.339, 6.852, 12.61], [4.208, 8.184, 6.419], [9.647, 2.476, 6.208], [0.765, 5.312, 12.914], [0.207, 8.038, 11.496], [3.913, 9.383, 10.612], [8.179, 4.578, 9.596], [3.072, 6.487, 8.607], [7.533, 4.379, 8.11], [0.041, 4.257, 11.93], [8.498, 3.562, 5.795], [2.8, 2.696, 7.733], [2.575, 1.571, 10.199], [2.406, 5.188, 12.894], [6.239, 7.578, 11.886], [9.347, 2.106, 7.772], [7.524, 4.675, 6.524], [3.884, 4.514, 12.8], [7.769, 8.031, 7.852], [5.144, 5.261, 12.168], [6.704, 9.218, 7.882], [10.456, 6.487, 8.973], [5.266, 9.738, 13.082], [3.265, 4.152, 5.648], [8.193, 6.123, 6.139], [9.105, 8.671, 5.612], [3.637, 1.646, 11.46], [8.48, 3.109, 13.295], [9.144, 0.337, 9.892], [9.381, 3.084, 11.936], [9.963, 10.041, 5.925], [0.976, 9.902, 5.406], [5.645, 8.907, 6.697], [2.952, 1.328, 8.597], [5.141, 1.064, 11.127], [3.704, 3.15, 11.992], [5.203, 8.118, 12.984], [3.224, 8.02, 11.06], [9.267, 0.287, 11.515], [6.617, 5.975, 11.912], [9.643, 5.134, 9.199], [2.338, 2.895, 6.176], [9.62, 1.026, 14.851], [3.594, 6.757, 10.117], [7.21, 5.572, 10.453], [3.351, 7.867, 7.772], [0.69, 3.065, 6.044], [9.98, 10.101, 7.547], [4.397, 5.188, 6.287], [5.043, 10.343, 10.02], [6.089, 9.298, 9.396], [7.588, 5.732, 13.144], [5.934, 4.643, 6.084], [2.359, 10.478, 6.021], [3.961, 5.355, 7.855], [3.424, 9.337, 5.599], [2.252, 0.192, 7.653], [2.692, 1.472, 5.426], [4.458, 0.77, 8.861], [8.807, 7.499, 6.745], [10.143, 7.243, 7.609], [4.354, 6.725, 5.672], [9.997, 7.44, 10.188], [7.895, 0.38, 12.322], [8.464, 3.313, 10.58], [9.003, 0.622, 8.329], [7.481, 0.161, 7.899], [1.688, 8.391, 11.012], [3.423, 4.879, 23.984], [4.573, 3.128, 24.409], [7.432, 8.127, 20.274], [6.58, 3.044, 17.612], [0.857, 5.167, 16.334], [7.245, 1.479, 20.268], [9.823, 3.138, 24.413], [0.98, 10.145, 20.755], [3.611, 8.249, 18.778], [1.151, 3.133, 20.824], [2.131, 3.136, 24.36], [6.197, 4.929, 18.404], [4.894, 4.879, 22.595], [6.145, 1.213, 18.501], [6.159, 8.299, 18.782], [4.892, 8.381, 22.593], [9.82, 10.137, 24.408], [4.928, 9.981, 18.838], [7.378, 10.135, 24.358], [7.42, 8.385, 22.401], [4.894, 1.382, 22.59], [8.955, 8.682, 19.128], [2.128, 10.133, 24.356], [6.335, 10.089, 20.639], [1.217, 1.124, 18.665], [2.172, 1.388, 22.4], [7.445, 3.044, 15.905], [2.17, 8.386, 22.396], [4.377, 4.227, 14.385], [4.57, 10.132, 24.405], [4.568, 6.63, 24.408], [7.945, 3.164, 19.125], [4.995, 6.639, 18.144], [0.758, 10.138, 22.882], [-0.351, 10.305, 19.002], [7.421, 4.884, 22.403], [9.819, 6.634, 24.409], [1.034, 8.727, 18.556], [7.376, 6.638, 24.359], [3.554, 10.334, 20.27], [6.012, 3.132, 22.883], [2.231, 1.478, 20.325], [0.762, 3.138, 22.885], [3.62, 0.334, 17.509], [6.142, 6.561, 20.747], [7.423, 1.387, 22.402], [3.744, 5.686, 19.402], [7.38, 3.135, 24.36], [2.127, 4.826, 20.02], [3.421, 8.381, 23.981], [8.671, 8.384, 23.986], [7.196, 4.834, 20.196], [6.008, 6.631, 22.884], [8.674, 4.884, 23.987], [2.127, 6.636, 24.352], [3.426, 1.381, 23.984], [1.208, 6.71, 20.567], [2.443, 1.936, 17.28], [6.009, 10.133, 22.883], [-0.358, 8.386, 22.596], [6.15, 3.143, 20.854], [1.468, 6.982, 16.404], [8.569, 6.289, 19.979], [4.755, 8.288, 16.647], [8.675, 1.387, 23.988], [2.212, 8.533, 20.198], [-0.356, 1.39, 22.597], [2.172, 4.881, 22.398], [0.757, 6.635, 22.88], [9.484, 5.586, 16.74], [6.826, 9.341, 15.558], [-0.358, 4.886, 22.594], [-0.111, 1.141, 16.126], [1.039, 5.008, 18.408], [2.518, 8.921, 16.591], [7.488, 1.2, 14.198], [9.02, 0.786, 20.206], [2.512, 3.775, 15.988], [6.707, 6.878, 16.49], [3.444, 9.863, 14.793], [3.04, 2.831, 19.036], [3.214, 0.739, 12.78], [1.25, 0.352, 16.145], [0.416, 2.559, 16.497], [4.25, 0.19, 13.84], [5.504, 7.476, 14.433], [3.696, 7.7, 12.577], [6.07, 8.074, 15.786], [4.679, 3.096, 16.659], [3.993, 4.226, 15.875], [5.134, 1.291, 14.373], [8.393, 4.783, 14.835], [0.19, 4.964, 14.395], [-0.371, 6.831, 18.543], [9.493, 0.564, 17.257], [4.184, 5.582, 16.493]]}, "notes_on_the_results": {"known_limit": "The melt's height was fixed by an assumed volume for each oxide, mostly near its crystal's, so the added thickness largely repeats that input, and says little about which volumes suit a glass. Also, the blank's own HfO₂ opens about two Si–O–Si bridges a cell, and leaves about four more oxygens on one Si, so a gain in bridges against the blank needn't mean that a layer makes any. "}, "run_times": ["melt and quench of 2 cells with the learned potential PET-MAD, 64 runs (168 atoms): 2,067 to 4,628 s each on 4 vCPUs (AMD EPYC, Intel Xeon).", "r²SCAN relaxation, 128 runs (168 atoms): 126 to 1,154 s each on 16 vCPUs (AMD EPYC, Intel Xeon).", "HSE06 single point, 4 runs (168 atoms): 426 to 1,003 s each on 16 vCPUs (AMD EPYC, Intel Xeon)."]}